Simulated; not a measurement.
{"formula": "GdTaO4", "space_group": "C2/c", "property": "core-level binding energy in X-ray photoemission", "of": {"line": "Gd 3d5/2"}, "method": {"name": "HSE06 without the valence electrons' spin–orbit coupling, with a core electron taken out of one atom in a supercell of 72 atoms, and the valence electrons relaxed (ΔSCF), but with at most seven electrons in that atom's 4f shell", "program": "The DFT code for the core holes, with the earlier builds' PAW data, and the DFT code for the rest", "known_error": "In our tests without moments, this calculation in HSE06 put 15 measured lines of elements past Ti too low by 0.4 to 2.8 eV. From a many-body calculation of the free atom, the DFT code estimates that HSE06 puts this level 5.1 eV (0.43%) too low, which isn't added."}, "notes": ["The spins were started in the crystal's antiferromagnetic order. The calculated moment on Gd, if it is real, would split the line into a multiplet. The hole's spin is lined up with it in the cheaper way, and only that one energy is given. Whether the hole leaves its atom in the same spin state isn't checked.", "The hole leaves the supercell charged. The DFT code adds 0.44 eV for its periodic images, with the electrons' permittivity of 4.7 to 5.2 that it gives in PBEsol.", "Counted from the valence band's top, an energy tells as much of that top as of the atom's charge, and a spectrum that is counted from the Fermi level would lie higher.", "A real line of Gd is often split, since a hole can change the filling of the f shell or couple to it, and this gives only one energy for it.", "The energies are the calculation's own, with no measured line to set their scale. In the supercell, the DFT code's search for a lower state of the electrons was off. Satellites, vibrations and surfaces are left out.", "The remaining notes are on the crystal's structure and ground state.", "In a wide-gap oxide of Ti, V, Nb, Ta, Mo or W, the gap in r²SCAN is typically 0 to 15% below the measured edge of absorption, by our tests.", "r²SCAN can choose the wrong magnetic order, or give one to a crystal that really has none."], "structure": {"cell": {"a": 7.053, "b": 11.089, "c": 5.087, "beta": 130.35}, "sites": [["Gd", "4e", 0, 0.1317, 0.25], ["Ta", "4e", 0, 0.6006, 0.25], ["O", "8f", 0.1547, 0.2916, 0.6608], ["O", "8f", 0.2394, 0.4685, 0.2074]], "relaxed_in": "r²SCAN", "starting_structure": "a calculated one from the Materials Project"}, "values": {"binding_energy_from_the_valence_band_top_eV": 1179.52, "counted_from": "the valence band's top"}, "ground_state": {"method": "r²SCAN", "program": "dft", "energy_above_hull_meV_per_atom": 0, "magnetic_order": "antiferromagnetic"}, "notes_on_the_results": {"notes": ["The 4f shell of the atom with the hole is limited to the seven electrons of Gd³⁺, as in the final state of the main line. The hole would otherwise draw in more. The limit also keeps the empty 4f orbitals out of ordinary bonding, which may make the energy a little too high.", "The same calculation in plain r²SCAN gives 1184.08 eV. Part of that difference is the core's own, and alike in all of the element's crystals."]}, "run_times": {"this_property": ["HSE06 single point (12 atoms, 36 k-points, spin-polarised): 31 s on 16 vCPUs (AMD EPYC).", "PBEsol DFPT permittivity and Born charges with their ground state (12 atoms, 60 k-points, 72-point k-mesh for the field's response in a reduced basis, 192-point k-mesh for the sum of the electric susceptibility, spin-polarised): 86 s on 16 vCPUs (AMD EPYC).", "pydefect, image-charge correction: 2 s on 4 vCPUs (AMD EPYC).", "r²SCAN single point (12 atoms, 36 k-points, spin-polarised): 10 s on 4 vCPUs (AMD EPYC).", "HSE06 ΔSCF core-level binding energy from a ground state and a core-hole run (72 atoms, 6 k-points, spin-polarised): 6.8 min on 16 vCPUs (Intel Xeon).", "r²SCAN ΔSCF core-level binding energy from a ground state and a core-hole run (72 atoms, 6 k-points, spin-polarised): 51 s on 16 vCPUs (Intel Xeon).", "Together these used 2.6 vCPU-hours."]}}